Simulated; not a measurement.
{"material": "amorphous SiO₂/largely crystalline HfO₂ with an oxide layer of 50% V and 50% Zr", "family": "dipole layers between amorphous silica and largely crystalline hafnia", "design": {"dopant": "V", "codopant": "Zr", "share": 50}, "added_cations_1e14_per_cm2": {"V": 3.63, "Zr": 3.63}, "method": "Learned potentials made this structure. NEP89 quenched the two films, and PET-MAD relaxed them, and then, with every mass set to 25 u, melted the middle of the stack at 5000 K, held it at 3200 K for 4.5 ps, cooled it to 1400 K in 9 ps and then to 100 K, and relaxed it. r²SCAN at 500 eV (PAW, Γ point, dipole correction) then relaxed it for up to 12 steps, towards 0.12 eV/Å. Atoms tagged 0 stayed where the potentials put them, and those tagged 2 moved as one body. The undoped stacks' and crystalline oxides' values were calculated beforehand in the DFT code, with the same PAW files. A threshold shift is the vacuum step of a blank, which is the same stack with a layer of HfO₂, less this stack's.", "check_against_measurements": "This method missed its check: for six elements, differences between mean shifts were 0.32 V off, where 0.25 was allowed and predicting no change gives 0.44. That supports a large change's direction, and not its size. The other quantities are unchecked. No measured shift was compared for V. No measured shift was compared for Zr.", "limits": "There is no silicon channel, gate metal or fixed charge, and the layer was put at the interface by hand. The potentials have no explicit long-range electrostatics. PET-MAD's energies favour large dipoles more than r²SCAN's do, so it probably exaggerates differences between layers. The slab's free faces can set its gap. The melt's height is fixed by an assumed volume for each oxide, which the added thickness mostly repeats.", "note": "This is one small glass. Its step scatters from glass to glass by 0.6 to 1.2 V, depending on the layer, so only the mean of many is a prediction. A state's shares are as the DFT code divides it among the atoms, and another division would give other shares.", "zero_of_the_shifts": "The blank only adds HfO₂ to HfO₂, which should shift nothing, yet its vacuum step lies 0.26 ± 0.05 V from that of the stack with no layer, for an unknown cause. So the zero of these shifts is unsure by about that much, and those from the blank were mostly more negative than the measured ones. This layer's mean shift is negative from the blank and positive from the stack with no layer, so the calculation doesn't show which way it moves a threshold.", "threshold_shift_of_all_cells_V": {"mean": -0.211, "standard_error": 0.069, "cells": 127, "mean_from_the_stack_with_no_layer": 0.052}, "r2SCAN": {"vacuum_step_hafnia_less_silica_eV": -1.722, "slab_gap_eV": 1.768, "highest_filled_state_shares": {"O": 0.96, "Si": 0.03, "Hf": 0.0, "Zr": 0.0, "V": 0.0}, "lowest_empty_state_shares": {"O": 0.24, "Si": 0.0, "Hf": 0.01, "Zr": 0.01, "V": 0.74}, "threshold_shift_V": -0.135, "largest_force_left_eV_per_angstrom": 0.115, "dopants": {"V": {"effective_coordination_number": 4.21, "oxygen_bond_angstrom": 1.741, "share_of_its_oxygens_on_Si": 0.27, "share_of_its_oxygens_on_Hf": 0.4}, "Zr": {"effective_coordination_number": 5.02, "oxygen_bond_angstrom": 2.063, "share_of_its_oxygens_on_Si": 0.1, "share_of_its_oxygens_on_Hf": 0.75}}, "Si_O_Si_bridges": 45, "oxygens_on_one_Si": 6, "O_O_bonds": 0}, "structure_from_the_learned_potentials": {"cell_angstrom": [10.5, 10.5, 30.0], "elements": "O O Si O Si O O O O O Si Si O O O O O O O Si O O Si O O O O O Si O O O O Si O Si O Si O O Si O O O Si O O O Si O Si Si Si Si Si O O O O O O O O O Si Si Si Si O Si O Si Hf O O O Hf Hf O O O O O O Hf Hf O O O O O O O O O O O O O O O Hf Hf O O Hf Hf O O Hf Hf O O O Hf O O Hf Hf Hf O Hf O O O O O Hf O O Hf Hf O Hf O O O O Hf Hf O O Hf Hf O O O Zr O O O O V O O V O O Zr O O O V Zr Zr O V O O O", "tags": "00010011011110000011101100110101000001010110010010111111110011111000000011221221212122212111122122222211211112222122112211212112221121111212111211111111111111111111111111", "positions_angstrom": [[3.497, 2.172, 6.434], [4.709, 10.22, 8.761], [0.591, 2.062, 8.796], [7.405, 2.561, 8.922], [2.102, 1.363, 6.444], [1.678, 7.81, 5.336], [0.771, 1.819, 10.342], [4.753, 4.5, 14.03], [9.574, 1.588, 8.452], [8.206, 1.442, 10.886], [7.08, 3.882, 9.743], [1.542, 5.252, 11.204], [4.748, 7.667, 10.972], [1.025, 2.388, 5.779], [9.637, 4.157, 6.527], [4.038, 8.484, 5.988], [7.383, 0.137, 8.403], [5.687, 0.768, 6.594], [2.998, 5.627, 10.472], [4.918, 8.418, 12.409], [0.304, 5.602, 10.176], [10.448, 8.305, 9.069], [4.654, 1.012, 9.712], [8.415, 4.642, 10.28], [1.365, 6.654, 7.717], [8.922, 6.267, 8.148], [8.749, 7.252, 10.558], [2.35, 7.995, 9.976], [2.509, 8.99, 6.094], [6.464, 8.745, 12.68], [2.26, 10.498, 5.569], [3.279, 0.922, 10.532], [4.19, 7.248, 8.365], [8.236, 1.189, 9.271], [9.948, 6.637, 5.802], [6.011, 10.142, 7.736], [7.526, 5.428, 6.107], [3.668, 7.057, 9.93], [5.747, 3.474, 6.509], [3.973, 9.761, 12.535], [4.978, 2.168, 7.049], [0.316, 8.139, 11.867], [1.502, 3.714, 11.786], [4.911, 2.234, 8.692], [9.001, 5.64, 6.656], [8.34, 10.442, 13.209], [5.216, 6.1, 6.469], [1.629, 1.094, 7.993], [0.971, 2.188, 11.888], [0.963, 3.523, 8.156], [7.735, 9.006, 13.687], [9.236, 5.92, 9.729], [5.877, 2.287, 12.012], [3.404, 0.734, 12.141], [9.871, 8.435, 10.597], [1.323, 6.055, 12.6], [6.121, 3.595, 11.055], [1.946, 1.136, 12.664], [6.573, 4.87, 8.562], [2.074, 9.091, 7.647], [2.872, 6.022, 15.395], [5.765, 1.042, 10.912], [10.07, 1.752, 12.58], [4.344, 1.97, 12.719], [9.07, 0.623, 11.974], [6.244, 4.941, 6.955], [4.938, 7.596, 6.997], [1.471, 7.997, 8.642], [6.199, 8.6, 7.269], [1.042, 6.544, 6.118], [1.518, 5.007, 5.834], [0.704, 3.779, 6.554], [3.055, 9.133, 20.649], [7.543, 8.741, 18.501], [6.388, 6.51, 22.848], [9.888, 3.987, 22.659], [6.202, 4.318, 20.47], [8.138, 5.395, 23.141], [8.134, 9.274, 24.594], [8.113, 6.389, 17.126], [6.388, 3.986, 22.657], [2.555, 8.935, 16.234], [2.888, 6.509, 22.85], [6.114, 0.334, 18.796], [4.637, 5.396, 23.14], [1.136, 0.147, 23.126], [8.141, 6.835, 24.661], [10.18, 0.06, 18.933], [9.887, 1.266, 22.84], [5.08, 8.826, 16.914], [9.889, 5.3, 18.94], [3.071, 2.513, 15.251], [4.504, 5.228, 21.025], [4.635, 9.275, 24.598], [4.638, 6.834, 24.664], [1.327, 2.551, 20.37], [6.385, 9.238, 22.645], [4.636, 4.021, 24.61], [9.888, 6.512, 22.839], [4.635, 1.579, 24.655], [9.888, 9.241, 22.643], [6.388, 7.984, 24.231], [6.634, 4.884, 17.255], [4.698, 10.287, 21.073], [2.888, 9.236, 22.644], [9.44, 2.344, 17.316], [5.222, 2.015, 18.254], [1.168, 5.126, 20.923], [8.087, 0.066, 20.986], [1.136, 5.395, 23.139], [9.888, 7.983, 24.226], [1.138, 4.021, 24.611], [1.137, 1.578, 24.657], [8.247, 3.884, 16.474], [2.888, 7.984, 24.231], [2.887, 1.262, 22.839], [2.392, 4.608, 18.625], [6.959, 10.001, 16.951], [9.888, 2.728, 24.238], [6.387, 2.728, 24.237], [4.467, 7.335, 13.545], [1.421, 0.938, 19.1], [8.136, 4.021, 24.613], [2.222, 7.434, 20.359], [2.886, 3.985, 22.655], [10.187, 7.736, 19.444], [5.637, 6.14, 15.893], [4.636, 0.146, 23.125], [1.133, 6.834, 24.661], [6.387, 1.262, 22.842], [9.975, 3.96, 20.478], [2.94, 3.839, 20.449], [8.137, 1.579, 24.659], [6.512, 9.46, 20.333], [9.337, 2.62, 19.227], [5.571, 1.08, 16.32], [7.92, 7.969, 20.809], [1.136, 9.274, 24.597], [1.257, 6.353, 19.074], [8.137, 0.149, 23.125], [4.697, 8.328, 19.457], [8.174, 4.973, 20.945], [8.308, 6.859, 19.191], [2.887, 2.728, 24.235], [5.066, 3.599, 16.715], [0.894, 1.682, 17.274], [1.257, 10.238, 20.94], [5.034, 2.459, 14.917], [0.364, 3.918, 16.5], [2.949, 7.081, 17.767], [6.459, 5.819, 19.06], [8.885, 7.887, 13.482], [4.504, 5.993, 14.671], [9.47, 9.974, 10.846], [0.595, 6.814, 16.993], [1.96, 7.433, 16.034], [9.865, 5.738, 14.254], [4.718, 2.841, 20.183], [9.728, 9.409, 20.453], [7.277, 9.096, 15.211], [2.778, 9.88, 18.729], [3.177, 2.015, 18.278], [3.853, 8.571, 17.953], [9.638, 5.459, 16.181], [2.258, 3.203, 16.874], [6.703, 3.344, 18.703], [0.055, 7.125, 13.341], [0.982, 7.871, 14.551], [6.581, 2.339, 13.451], [8.366, 0.852, 16.773]]}, "structure_after_r2SCAN": {"cell_angstrom": [10.5, 10.5, 30.0], "elements": "O O Si O Si O O O O O Si Si O O O O O O O Si O O Si O O O O O Si O O O O Si O Si O Si O O Si O O O Si O O O Si O Si Si Si Si Si O O O O O O O O O Si Si Si Si O Si O Si Hf O O O Hf Hf O O O O O O Hf Hf O O O O O O O O O O O O O O O Hf Hf O O Hf Hf O O Hf Hf O O O Hf O O Hf Hf Hf O Hf O O O O O Hf O O Hf Hf O Hf O O O O Hf Hf O O Hf Hf O O O Zr O O O O V O O V O O Zr O O O V Zr Zr O V O O O", "tags": "00010011011110000011101100110101000001010110010010111111110011111000000011221221212122212111122122222211211112222122112211212112221121111212111211111111111111111111111111", "positions_angstrom": [[3.497, 2.172, 6.434], [4.709, 10.22, 8.761], [0.591, 2.062, 8.796], [7.418, 2.566, 8.904], [2.102, 1.363, 6.444], [1.678, 7.81, 5.336], [0.812, 1.845, 10.339], [4.977, 4.607, 13.951], [9.574, 1.588, 8.452], [8.221, 1.489, 10.885], [7.115, 3.892, 9.721], [1.593, 5.288, 11.167], [4.765, 7.742, 10.949], [1.025, 2.388, 5.779], [9.637, 4.157, 6.527], [4.038, 8.484, 5.988], [7.383, 0.137, 8.403], [5.687, 0.768, 6.594], [3.049, 5.647, 10.442], [5.008, 8.506, 12.366], [0.331, 5.62, 10.167], [10.448, 8.305, 9.069], [4.665, 1.015, 9.705], [8.451, 4.645, 10.262], [1.365, 6.654, 7.717], [8.922, 6.267, 8.148], [8.768, 7.264, 10.564], [2.357, 8.007, 9.971], [2.509, 8.99, 6.094], [6.565, 8.85, 12.568], [2.26, 10.498, 5.569], [3.306, 0.956, 10.547], [4.19, 7.248, 8.365], [8.236, 1.189, 9.271], [9.948, 6.637, 5.802], [6.011, 10.142, 7.736], [7.526, 5.428, 6.107], [3.69, 7.093, 9.924], [5.747, 3.474, 6.509], [4.049, 9.828, 12.549], [4.978, 2.168, 7.049], [0.363, 8.203, 11.811], [1.555, 3.762, 11.769], [4.911, 2.234, 8.692], [9.001, 5.64, 6.656], [8.446, 10.504, 13.201], [5.216, 6.1, 6.469], [1.629, 1.094, 7.993], [1.032, 2.238, 11.875], [0.963, 3.523, 8.156], [7.813, 9.068, 13.615], [9.262, 5.935, 9.725], [5.949, 2.291, 11.953], [3.462, 0.794, 12.155], [9.869, 8.469, 10.58], [1.404, 6.14, 12.536], [6.15, 3.611, 11.02], [2.006, 1.205, 12.678], [6.573, 4.87, 8.562], [2.074, 9.091, 7.647], [3.011, 6.088, 15.289], [5.802, 1.034, 10.878], [10.122, 1.82, 12.552], [4.424, 2.031, 12.684], [9.127, 0.687, 11.947], [6.244, 4.941, 6.955], [4.938, 7.596, 6.997], [1.471, 7.997, 8.642], [6.199, 8.6, 7.269], [1.042, 6.544, 6.118], [1.518, 5.007, 5.834], [0.704, 3.779, 6.554], [3.291, 9.255, 20.526], [7.713, 8.836, 18.37], [6.642, 6.615, 22.727], [10.142, 4.092, 22.538], [6.448, 4.42, 20.367], [8.392, 5.499, 23.02], [8.388, 9.378, 24.473], [8.312, 6.492, 17.014], [6.642, 4.09, 22.536], [2.699, 9.042, 16.114], [3.142, 6.614, 22.729], [6.332, 0.467, 18.694], [4.892, 5.5, 23.019], [1.39, 0.252, 23.005], [8.395, 6.94, 24.54], [10.404, 0.133, 18.835], [10.141, 1.371, 22.719], [5.213, 9.021, 16.761], [10.123, 5.387, 18.794], [3.258, 2.59, 15.19], [4.748, 5.327, 20.899], [4.889, 9.379, 24.477], [4.892, 6.939, 24.542], [1.532, 2.682, 20.292], [6.639, 9.342, 22.524], [4.89, 4.126, 24.488], [10.142, 6.617, 22.718], [4.89, 1.684, 24.534], [10.142, 9.345, 22.522], [6.643, 8.089, 24.11], [6.828, 4.999, 17.168], [4.947, 10.392, 20.948], [3.142, 9.34, 22.523], [9.639, 2.443, 17.191], [5.417, 2.139, 18.17], [1.41, 5.25, 20.795], [8.327, 0.171, 20.859], [1.391, 5.5, 23.018], [10.142, 8.087, 24.104], [1.392, 4.126, 24.49], [1.391, 1.683, 24.536], [8.434, 3.991, 16.378], [3.142, 8.088, 24.11], [3.141, 1.366, 22.718], [2.619, 4.727, 18.507], [7.134, 10.124, 16.848], [10.142, 2.833, 24.117], [6.641, 2.832, 24.116], [4.628, 7.437, 13.534], [1.618, 1.063, 19.017], [8.39, 4.125, 24.492], [2.454, 7.569, 20.225], [3.14, 4.09, 22.534], [10.408, 7.827, 19.326], [5.752, 6.271, 15.879], [4.89, 0.25, 23.004], [1.387, 6.938, 24.54], [6.641, 1.367, 22.721], [10.222, 4.068, 20.346], [3.177, 3.936, 20.328], [8.391, 1.683, 24.538], [6.747, 9.581, 20.203], [9.565, 2.719, 19.104], [5.772, 1.212, 16.242], [8.167, 8.092, 20.667], [1.39, 9.378, 24.476], [1.487, 6.466, 18.957], [8.391, 0.253, 23.004], [4.906, 8.447, 19.304], [8.424, 5.074, 20.834], [8.536, 6.972, 19.061], [3.141, 2.832, 24.114], [5.248, 3.715, 16.642], [1.094, 1.809, 17.202], [1.51, 10.368, 20.832], [5.205, 2.572, 14.847], [0.565, 4.014, 16.356], [3.132, 7.195, 17.63], [6.692, 5.919, 18.97], [8.963, 7.95, 13.435], [4.661, 6.078, 14.624], [9.478, 10.021, 10.808], [0.772, 6.911, 16.893], [2.113, 7.537, 15.91], [9.937, 5.779, 14.133], [4.959, 2.943, 20.108], [9.962, 9.496, 20.351], [7.35, 9.156, 15.132], [2.988, 10.02, 18.606], [3.364, 2.176, 18.25], [4.027, 8.698, 17.825], [9.829, 5.547, 16.08], [2.443, 3.334, 16.79], [6.914, 3.443, 18.594], [0.124, 7.177, 13.278], [1.074, 7.937, 14.484], [6.698, 2.335, 13.369], [8.58, 0.933, 16.673]]}, "run_times": ["melt and quench of 2 cells with the learned potential PET-MAD, 64 runs (170 atoms): 2,926 to 6,431 s each on 4 vCPUs (AMD EPYC, Intel Xeon).", "r²SCAN relaxation, 128 runs (170 atoms): 110 to 1,240 s each on 16 vCPUs (AMD EPYC, Intel Xeon).", "HSE06 single point, 3 runs (170 atoms): 637 to 2,384 s each on 16 vCPUs (AMD EPYC, Intel Xeon)."]}